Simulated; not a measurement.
{"formula": "Cs2KI3", "space_group": "P-3m1", "property": "relaxed structure and formation energy", "method": {"name": "r²SCAN+rVV10", "program": "our DFT code"}, "notes": ["A learned potential took the relaxation's first steps, and DFT finished it. No distortion of lower symmetry was looked for, except any that an order of spins or orbitals brings, so the crystal may be unstable against one.", "The values with spin–orbit coupling rest on a further run, with no atom moved. All the others leave it out. In our tests on six compounds, our DFT code and VASP differed by 0.01 eV per atom on average in the coupling's effect on the formation energy.", "The hull is built from a list of measured and predicted phases of these elements, in the same method. Most of those were relaxed by a learned potential and then loosely by DFT, which in a few left the potential's cell as it was.", "A label such as I1 counts that element's sites, in the structure's order.", "The formation energy is relative to bcc Cs, bcc K and solid I₂.", "Our list of phases has no other structure of this formula, so none was compared.", "The gap of a halide in r²SCAN+rVV10 is typically 25 to 35% too narrow, by our tests.", "With spin–orbit coupling a gap in r²SCAN+rVV10 is usually too narrow, so it needn't be nearer the real one than the gap without."], "values": {"formation_energy_eV_per_atom": -1.732, "energy_above_hull_meV_per_atom": 34, "cohesive_energy_eV_per_atom": 2.87, "band_gap_eV": 4.41, "gap_is_direct": true, "least_direct_gap_eV": 4.41, "density_g_per_cm3": 3.67, "volume_Å3_per_atom": 51.65, "magnetic_order": "none", "formation_energy_with_spin_orbit_eV_per_atom": -1.719, "band_gap_with_spin_orbit_eV": 4.1, "least_direct_gap_with_spin_orbit_eV": 4.1, "dimensions_of_bonding": 3, "is_polar": false, "nearest_neighbours_Å": {"K–I": 3.56, "Cs–I": 3.81}, "neighbours": {"Cs": "6 I (3 at 3.81 and 3 at 3.82 Å) [CsI₆ octahedron, angles 87 to 93°]", "K": "6 I at 3.56 Å [KI₆ octahedron, angles 85 to 95°]", "I1": "6 Cs at 3.81 Å", "I2": "3 K at 3.56 Å and 3 Cs at 3.82 Å"}, "lowest_mixture_of_other_formulas": [{"formula": "CsI", "space_group": "Pm-3m", "share_of_atoms": 0.667, "formation_energy_eV_per_atom": -1.802, "structure_is_from": "the Materials Project"}, {"formula": "KI", "space_group": "Fm-3m", "share_of_atoms": 0.333, "formation_energy_eV_per_atom": -1.693, "structure_is_from": "the Materials Project"}], "energy_above_that_mixture_meV_per_atom": 34}, "structure": {"cell": {"a": 5.234, "c": 13.061}, "sites": [["Cs", "2d", "1/3", "2/3", 0.322], ["K", "1a", 0, 0, 0], ["I", "1b", 0, 0, 0.5], ["I", "2d", "1/3", "2/3", 0.8563]], "relaxed_in": "r²SCAN+rVV10", "before_relaxation": {"source": "a calculated one from the Open Quantum Materials Database", "space_group": "P-3m1", "cell": {"a": 5.386, "c": 13.169}, "sites": [["Cs", "2d", "1/3", "2/3", 0.3247], ["K", "1a", 0, 0, 0], ["I", "1b", 0, 0, 0.5], ["I", "2d", "1/3", "2/3", 0.8552]]}}, "notes_on_the_results": {"notes": ["The relaxed crystal is itself among the listed phases, one from OQMD.", "No moments survive from a start with parallel spins.", "The band gap is direct, at Γ."], "on_the_method": {"known_error": "On compounds with a large volume per atom in our tests, it missed measured formation enthalpies by 0.06 eV per atom and volumes by 1.7% on average. Its competing phases and elements may have used any of our builds. Put on one zero, their energies agreed within 0.13 meV per atom in nine of ten, but about one magnetic run in fifty ended in another state."}}, "run_times": {"relaxation_and_ground_state": ["The learned potential PET-MAD, first guess at the structure, which DFT may not use (6 atoms): 18 s on 4 vCPUs (AMD EPYC).", "Our DFT code, r²SCAN+rVV10 single point, 2 runs (6 atoms, 36 k-points): 3 s and 7 s (spin-polarised) on 4 vCPUs (AMD EPYC).", "Our DFT code, r²SCAN+rVV10 relaxation (6 atoms, 36 k-points, 7 steps): 19 s on 4 vCPUs (Intel Xeon).", "Our DFT code, r²SCAN+rVV10 relaxation (6 atoms, 144 k-points, 2 steps): 4 s on 16 vCPUs (AMD EPYC).", "Our DFT code, r²SCAN+rVV10 single point with band energies, 2 runs (6 atoms, 36 k-points): 7 s (bands at 3 k-points) and 19 s (bands at 51 k-points) on 4 vCPUs (Intel Xeon).", "Our DFT code, r²SCAN+rVV10+SOC single point with band energies, 2 runs (6 atoms, 36 k-points): 6 s (with a search for the band edges over many further k-points) and 8 s (bands at 8 k-points) on 16 vCPUs.", "Together these used 9.7 vCPU-minutes."]}}